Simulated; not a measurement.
{"formula": "CeGe2O6", "space_group": "C2/c", "property": "Bader charges", "method": {"name": "r²SCAN, with Bader's analysis of the density", "program": "our DFT code", "known_error": "In our tests on over 100 crystals, our DFT code's and VASP's mean charges of an element differed by 0.01 e in the median, and by about 0.3 e at most, in perchlorates, where our DFT code's match a calculation with all the electrons."}, "notes": ["Sites are numbered by element in the order of the structure's list, and are given only where an element's atoms differ by 0.05 e or more.", "A Bader charge is not an oxidation state: in a salt it's usually smaller, and in an alloy it also counts how the atoms share the space.", "Our own script averages the atoms' charges, and gives any maximum of the density on a bond between two like atoms of a non-metal or metalloid to those atoms.", "The remaining notes are on the crystal's structure and ground state.", "The gap in r²SCAN is typically 20 to 30% too narrow, by our tests."], "structure": {"cell": {"a": 10.496, "b": 9.821, "c": 5.689, "beta": 108.33}, "sites": [["Ce", "4e", 0, 0.124, 0.25], ["Ge", "8f", 0.2007, 0.4235, 0.2384], ["O", "8f", 0.1229, 0.0579, 0.6447], ["O", "8f", 0.1339, 0.4859, 0.4639], ["O", "8f", 0.1501, 0.2544, 0.1993]], "relaxed_in": "r²SCAN", "starting_structure": "a calculated one from the Alexandria database"}, "values": {"mean_charges_e": {"Ce": 2.47, "Ge": 2.52, "O": -1.25}, "charges_of_unlike_sites_e": {"O1": -1.26, "O2": -1.28, "O3": -1.21}, "mean_basin_volumes_Å3": {"Ce": 16.6, "Ge": 7.9, "O": 17.0}}, "ground_state": {"method": "r²SCAN", "program": "our DFT code", "energy_above_hull_meV_per_atom": 112, "magnetic_order": "none"}, "notes_on_the_results": {"notes": ["The basins leave out 3% of the cell, where the density is under 0.001 electrons per bohr³."]}, "run_times": {"this_property": ["Our DFT code, r²SCAN single point with Bader charges (18 atoms, 144 k-points): 34 s on 16 vCPUs (Intel Xeon)."]}}